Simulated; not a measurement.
{"formula": "C12H12Br2CdN4O6", "space_group": "Fdd2", "property": "orbital make-up of the electronic states", "method": {"name": "r²SCAN+rVV10, with Löwdin's projections of the states", "program": "our DFT code", "known_error": "In our tests on 61 crystals, our DFT code and VASP agreed within 0.05 eV on a centre and 1 point on a share nine times in ten, but another choice of orbitals often changes a share by 10 to 60% of itself, and typically moves a centre by 0.1 eV, or by 0.3 for an early metal's d and 0.7 for a metal's p."}, "notes": ["Our DFT code projects the states on free atoms' orbitals, made orthogonal by Löwdin's method, and our own script averages over energy, so counts and shares are approximate.", "A shell's centre is the mean energy of the middle 80% of its filled states, over all its element's atoms, and its marks are the means around their 10% and 90% points. Its count includes its share of the bonds, so a formally empty shell has one too.", "What a shell has below the lowest energy that is counted, as in the 2s bands of N, O and F, is left out, so its count can be short.", "In our tests against measurement (in arXiv:1505.05245 and arXiv:2007.11150), r²SCAN put the d states of Zn and Cd 1.6 to 3.2 eV too high.", "Energies are from the valence-band top, and states are counted down to −12 eV, or −17 for Cd 4d. A shell may have gaps between its marks, so its centre is a mean and needn't be a level. Weight in a distant band can pull a mark far out, and the centre too.", "The shares of the highest filled and the lowest empty state are means over any states that are degenerate with them. Those within 0.3 eV can differ, since a flatter band nearby can outweigh that state.", "The rest of the states lies in shells that aren't named, such as most elements' outer s, or in no orbital, as between the atoms. Most metals' empty p shells aren't projected on, so their neighbours' counts and shares take in part of that weight.", "These states are calculated without spin–orbit coupling, which would split Br 4p.", "The remaining notes are on the crystal's structure and ground state.", "The gap in r²SCAN+rVV10 is typically 20 to 30% too narrow, by our tests."], "structure": {"cell": {"a": 15.563, "b": 56.585, "c": 3.888}, "sites": [["Cd", "8a", 0, 0, 0.0011], ["C", "16b", 0.0083, 0.2164, 0.577], ["C", "16b", 0.0215, 0.1745, 0.6287], ["C", "16b", 0.0224, 0.3047, 0.198], ["C", "16b", 0.0961, 0.4039, 0.6043], ["C", "16b", 0.0985, 0.1746, 0.4406], ["C", "16b", 0.1246, 0.4465, 0.574], ["O", "16b", 0.0138, 0.1338, 0.6609], ["O", "16b", 0.0767, 0.3456, 0.4615], ["O", "16b", 0.1074, 0.2366, 0.2548], ["N", "16b", 0.0165, 0.3473, 0.2595], ["N", "16b", 0.0813, 0.2167, 0.386], ["H", "16b", 0.0225, 0.2666, 0.1172], ["H", "16b", 0.0385, 0.4098, 0.4702], ["H", "16b", 0.0813, 0.305, 0.3453], ["H", "16b", 0.0678, 0.4488, 0.4176], ["H", "16b", 0.1297, 0.3909, 0.4463], ["H", "16b", 0.0767, 0.3942, 0.8347], ["Br", "16b", 0.0475, 0.0315, 0.4992]], "relaxed_in": "r²SCAN+rVV10", "starting_structure": "a measured one from the Crystallography Open Database"}, "values": {"filled_shells": {"Cd 4d": {"electrons_per_atom": 10.0, "centre_eV": -6.75, "lower_mark_eV": -7.3, "upper_mark_eV": -6.1}, "C 2p": {"electrons_per_atom": 2.7, "centre_eV": -5.0, "lower_mark_eV": -9.3, "upper_mark_eV": -1.3}, "O 2p": {"electrons_per_atom": 4.4, "centre_eV": -3.26, "lower_mark_eV": -8.1, "upper_mark_eV": -0.8}, "N 2p": {"electrons_per_atom": 2.1, "centre_eV": -7.33, "lower_mark_eV": -8.9, "upper_mark_eV": -4.4}, "H 1s": {"electrons_per_atom": 0.7, "centre_eV": -5.49, "lower_mark_eV": -9.9, "upper_mark_eV": -3.2}, "Br 4p": {"electrons_per_atom": 5.6, "centre_eV": -1.18, "lower_mark_eV": -2.7, "upper_mark_eV": -0.3}}, "shares_within_0.3_eV_of_the_valence_band_top_percent": {"Br 4p": 60, "O 2p": 21, "C 2p": 13, "Cd 4d": 3, "N 2p": 2, "the rest": 1}, "shares_within_0.3_eV_of_the_conduction_band_bottom_percent": {"O 2p": 42, "N 2p": 29, "C 2p": 24, "H 1s": 1, "Br 4p": 1, "the rest": 3}, "shares_of_the_highest_filled_state_percent": {"Br 4p": 92, "Cd 4d": 5, "C 2p": 2}, "shares_of_the_lowest_empty_state_percent": {"O 2p": 39, "N 2p": 28, "C 2p": 27, "H 1s": 1, "Br 4p": 1, "the rest": 4}}, "ground_state": {"method": "r²SCAN+rVV10", "program": "our DFT code", "energy_above_hull_meV_per_atom": 473, "magnetic_order": "none"}, "run_times": {"this_property": ["Our DFT code, r²SCAN+rVV10 single point with density of states (74 atoms, 7×7×7 k-mesh, 15×15×15 k-mesh for the density of states): 35 min on 16 vCPUs (AMD EPYC)."]}}